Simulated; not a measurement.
{"formula": "Tm2Au2Sn", "space_group": "P4_2/mnm", "property": "Bader charges", "method": {"name": "r²SCAN, with Bader's analysis of the density", "program": "our DFT code", "known_error": "In our tests on ten compounds of lanthanides with 4f in the core, our DFT code's charge on the lanthanide was 0.03 to 0.08 e higher than VASP's, and no other element's differed by more."}, "notes": ["A Bader charge is not an oxidation state: in a salt it's usually smaller, and in an alloy it also counts how the atoms share the space.", "Our own script averages the atoms' charges, and gives any maximum of the density on a bond between two like atoms of a non-metal or metalloid to those atoms.", "Electrons between the atoms, as in an electride, count as an atom's unless the density has a maximum there.", "The values leave out spin–orbit coupling.", "The remaining notes are on the crystal's structure and ground state.", "Tm is calculated as trivalent, with its 4f electrons held in the core, so their moment and levels are left out. Its PAW file is pslibrary's, regenerated with an added f projector that was set by agreement with VASP.", "The ground state's values with spin–orbit coupling are our DFT code's without it, plus the changes that VASP finds in r²SCAN, since our DFT code can't add it with our PAW files that hold 4f electrons in the core."], "values": {"mean_charges_e": {"Tm": 1.69, "Au": -1.48, "Sn": -0.42}, "mean_basin_volumes_Å3": {"Tm": 15.3, "Au": 26.2, "Sn": 28.3}}, "structure": {"cell": {"a": 7.775, "c": 7.37}, "sites": [["Tm", "4f", 0.1567, 0.1567, 0], ["Tm", "4g", 0.3172, 0.6828, 0], ["Au", "8j", 0.3716, 0.3716, 0.2222], ["Sn", "4d", 0, 0.5, 0.25]], "relaxed_in": "r²SCAN", "starting_structure": "a calculated one from the Materials Project"}, "ground_state": {"method": "r²SCAN", "program": "our DFT code", "energy_above_hull_meV_per_atom": 36, "magnetic_order_without_4f_moments": "none"}, "run_times": {"this_property": ["Our DFT code, r²SCAN single point with Bader charges (20 atoms, 200 k-points): 34 s on 16 vCPUs (AMD EPYC)."]}}